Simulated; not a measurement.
{"formula": "Y2Cu2O5", "space_group": "C2/m", "property": "band gap", "method": {"name": "HSE06, without phonons or spin–orbit coupling", "program": "dft", "known_error": "In our tests on nine magnetic oxides of copper, HSE06's gap was always wider than the measured one, by 1.4 eV on average."}, "notes": ["Whether the gap is direct is judged in the zone of the magnetic cell, which is twice as large as the crystal's primitive cell and folds its bands.", "Excitations within a partly filled d shell can absorb light far below this gap.", "The remaining notes are on the crystal's structure and ground state.", "r²SCAN can choose the wrong magnetic order, or give one to a crystal that really has none."], "structure": {"cell": {"a": 12.34, "b": 3.894, "c": 4.89, "beta": 111.68}, "sites": [["Y", "4i", 0.3816, 0, 0.0977], ["Cu", "4i", 0.1033, 0, 0.3983], ["O", "2a", 0, 0, 0], ["O", "4i", 0.1903, 0, 0.8042], ["O", "4i", 0.4096, 0, 0.6245]], "relaxed_in": "r²SCAN", "starting_structure": "a calculated one from the Alexandria database"}, "values": {"band_gap_eV": 3.11, "gap_type": "indirect", "least_direct_gap_eV": 3.46, "sizes_of_the_largest_moments_within_atomic_spheres_μB": {"Cu": 0.66}}, "ground_state": {"method": "r²SCAN", "program": "dft", "energy_above_hull_meV_per_atom": 61, "band_gap_eV": 0.95, "magnetic_order": "antiferromagnetic"}, "notes_on_the_results": {"notes": ["The remaining notes are on the crystal's structure and ground state.", "Another structure of this formula, a measured one (COD 1539599) in space group Pna2_1, lies 30 meV per atom below the crystal."]}, "run_times": {"this_property": ["HSE06 single point with band energies (18 atoms, 48 k-points, bands at 6 k-points, spin-polarised): 43 s on 16 vCPUs (AMD EPYC)."]}}